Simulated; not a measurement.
{"formula": "LiSr2Be(B2O5)(BO3)", "space_group": "P2_1/c", "property": "refractive index and optical absorption", "method": {"name": "r²SCAN by independent particles, moved to HSE06's gap, without excitons, local fields, phonons or spin–orbit coupling", "program": "dft", "known_error": "In our tests on 54 crystals with direct gaps over 1.2 eV, it missed the refractive index measured below the gap by 3% on average, while Abbe numbers were about a quarter too high, and absorption near the edge was often only half the measured."}, "notes": ["The onsets share the error of HSE06's gap. In our tests on 19 crystals other than halides to which it gave over 6 eV, HSE06 missed the measured gap, mostly an edge of absorption, by 0.65 eV on average, and was usually too narrow.", "The remaining notes are on the crystal's structure and ground state.", "The gap in r²SCAN is typically 20 to 30% too narrow, by our tests."], "structure": {"cell": {"a": 8.596, "b": 6.487, "c": 12.884, "beta": 106.9}, "sites": [["Li", "4e", 0.1256, 0.2291, 0.1709], ["Sr", "4e", 0.1409, 0.7444, 0.5728], ["Sr", "4e", 0.4644, 0.6063, 0.3424], ["Be", "4e", 0.1775, 0.5723, 0.8455], ["B", "4e", 0.0966, 0.5481, 0.294], ["B", "4e", 0.239, 0.2319, 0.4859], ["B", "4e", 0.4384, 0.1502, 0.3811], ["O", "4e", 0.0599, 0.5254, 0.7235], ["O", "4e", 0.1406, 0.0719, 0.4398], ["O", "4e", 0.151, 0.6907, 0.3776], ["O", "4e", 0.1913, 0.0093, 0.731], ["O", "4e", 0.2091, 0.1417, 0.0606], ["O", "4e", 0.3625, 0.5286, 0.8426], ["O", "4e", 0.384, 0.2291, 0.9568], ["O", "4e", 0.4407, 0.7344, 0.1518]], "relaxed_in": "r²SCAN", "starting_structure": "a measured one from the Crystallography Open Database"}, "values": {"refractive_index_at_long_wavelengths": 1.62, "electronic_permittivity": 2.64, "refractive_index_at_589_nm": 1.64, "refractive_index_at_589_nm_by_polarisation": {"at 34° from c": 1.62, "along b": 1.63, "at 18° from a": 1.66}, "birefringence_at_long_wavelengths": 0.035, "birefringence_at_589_nm": 0.037, "abbe_number": 72, "onset_of_direct_absorption_at_1_per_μm_eV": 7.28, "onset_above_band_gap_eV": 0.7, "onset_of_direct_absorption_at_10_per_μm_eV": 8.39, "direct_absorption_at_589_nm_per_μm": 0, "efficiency_of_an_ideal_solar_cell_0.5_μm_thick_by_direct_absorption_percent": 0.0}, "ground_state": {"method": "r²SCAN", "program": "dft", "energy_above_hull_meV_per_atom": 1, "magnetic_order": "none"}, "notes_on_the_results": {"notes": ["Every transition is moved up by 1.15 eV, which makes the least direct gap 6.64 eV, as in HSE06. The band gap in HSE06 is 6.58 eV, and without phonons nothing is absorbed between the two.", "The transition across r²SCAN's least direct gap, at Γ, is forbidden or nearly so: its Kane energy 2|p|²/m is under 0.01 eV. The first transition at that point whose mean Kane energy is 1 eV or more lies 2.40 eV higher.", "Direct absorption that is under 1 per μm, but can still matter in a thick piece, begins at the least direct gap of 6.64 eV.", "Some polarisation reaches 1 per μm at 7.21 eV, and at 7.46 eV all of them do, a spread of 0.25 eV. The first polarisation lies at 22° from a and the last along b, 90° apart.", "Up to 14 eV, the mean ε₂, smoothed by 0.1 eV, has a peak of 3.0 at 11.0 eV."]}, "run_times": {"this_property": ["HSE06 single point with band energies (60 atoms, 8 k-points, bands at 5 k-points): 35 s on 16 vCPUs (AMD EPYC).", "r²SCAN single point with independent-particle optics (60 atoms, 36 k-points, 18-point k-mesh for the optics, 361 bands, k·p interpolation between the k-points): 71 s on 16 vCPUs (AMD EPYC).", "r²SCAN single point with independent-particle optics (60 atoms, 36 k-points, 1 k-point for the optics, 143 empty bands): 37 s on 16 vCPUs (AMD EPYC).", "Together these used 38 vCPU-minutes."]}}